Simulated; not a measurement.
{"formula": "Pb5I2F8", "space_group": "R3m", "property": "second-order optical susceptibility", "method": {"name": "r²SCAN perturbation theory to third order, for the electrons at low frequency with the ions held, on the structure from r²SCAN+rVV10", "program": "The DFT code, with our own scripts for the figures over directions", "known_error": "In our tests on 17 crystals with gaps over 1.5 eV in r²SCAN, a main entry was typically 15% from the one measured with infrared light and at worst 3 times it, in NaNO₂, and small entries were far rougher."}, "notes": ["The response has local fields but no excitons, and keeps r²SCAN's own gap, which is about 3.2 eV on its k-mesh, though a mesh can miss the band edges.", "d is half of χ⁽²⁾, in Voigt's notation with x along a and z along c. Symmetry, and Kleinman's at low frequency, gives the entries that aren't listed, and all change sign in the inverted crystal.", "A powder's d is Kurtz and Perry's root mean square over orientations, which ignores phase matching. The largest d is a size, without its sign.", "Miller's ratio is the powder's d over the cube of the mean linear susceptibility.", "Where a cation has a lone pair, as Pb, Bi and Sn can, r²SCAN can greatly overstate the polar distortion, as it did in PbTiO₃ and Sn₂P₂S₆.", "The tests that give the known error had no compound of Pb.", "The values leave out spin–orbit coupling.", "The remaining notes are on the crystal's structure and ground state.", "Without spin–orbit coupling, the gap in r²SCAN+rVV10 of a halide of Tl or Pb is typically about 10% too narrow.", "With spin–orbit coupling a gap in r²SCAN+rVV10 is usually too narrow, so it needn't be nearer the real one than the gap without."], "caution": "Some of these results are doubtful; see the notes after them.", "values": {"powder_d_pm_per_V": 4.32, "largest_d_with_pump_and_harmonic_polarised_alike_pm_per_V": 4.8, "light_polarised_for_that_d": "at θ = 59° from z and φ = 30° from x", "d_pm_per_V": {"d31": 4.61, "d33": -3.7, "d22": -0.11}, "refractive_indices_for_light_polarised": {"across c": 2.09, "along c": 2.124}, "miller_ratio_pm_per_V": 0.108}, "structure": {"cell": {"a": 4.266, "c": 56.711}, "sites": [["Pb", "3a", 0, 0, 0], ["Pb", "3a", 0, 0, 0.0868], ["Pb", "3a", 0, 0, 0.2721], ["Pb", "3a", 0, 0, 0.4694], ["Pb", "3a", 0, 0, 0.5562], ["I", "3a", 0, 0, 0.7072], ["I", "3a", 0, 0, 0.8431], ["F", "3a", 0, 0, 0.1287], ["F", "3a", 0, 0, 0.2283], ["F", "3a", 0, 0, 0.3233], ["F", "3a", 0, 0, 0.4242], ["F", "3a", 0, 0, 0.5985], ["F", "3a", 0, 0, 0.7753], ["F", "3a", 0, 0, 0.9096], ["F", "3a", 0, 0, 0.9601]], "relaxed_in": "r²SCAN+rVV10", "starting_structure": "a calculated one from the Materials Project"}, "ground_state": {"method": "r²SCAN+rVV10", "program": "dft", "energy_above_hull_meV_per_atom": 48, "magnetic_order": "none"}, "notes_on_the_results": {"notes": ["A vibration at Γ is imaginary, at 32i cm⁻¹, so in r²SCAN+rVV10 the crystal would distort, unless zero-point motion or heat holds it. The values are for the structure as it stands.", "The remaining notes are on the crystal's structure and ground state.", "The crystal's strongest bonds, judged by their lengths, formed layers before its relaxation, and now form a three-dimensional network."]}, "run_times": {"this_property": ["r²SCAN DFPT Raman tensors and χ⁽²⁾ with their ground state (15 atoms, 16 k-points, 128-point k-mesh for the density and further k-points of its own for the field's response): 3.4 min on 16 vCPUs (Intel Xeon)."]}}